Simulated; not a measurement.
{"formula": "C5H5CoN7O2", "space_group": "P2_1/c", "property": "electric field gradients and quadrupole couplings", "method": {"name": "r²SCAN+rVV10", "program": "dft", "known_error": "In our tests on 74 crystals, none a known magnet or with a U, 83 quadrupole couplings lay typically 10% from the measured ones, but small ones can be far off, and in four salts with nearly degenerate d orbitals Fe's Mössbauer splittings were mostly 1.6 to 3 times too large."}, "notes": ["The gradients are for atoms at rest. Vzz is the tensor's principal value of largest size. A coupling is the size of eQVzz/h, for the isotope's tabulated quadrupole moment Q (Stone, IAEA, INDC(NDS)-0833, 2021). A site's number counts its element's sites in the structure's order.", "The gradients are those of the magnetic state, whose order, uneven filling of the orbitals or slight distortion can give a site a gradient or an asymmetry that the structure's symmetry forbids. Where it makes a site's atoms differ, the largest is given. An NQR line leaves out the hyperfine field of that order, which would split it.", "Our tests had no ²H, and no ¹⁴N in a molecule. Where water or a CH₃, NH₃ or NH₄ group turns, a measured coupling is an average, and can be far smaller.", "The remaining notes are on the crystal's structure and ground state.", "r²SCAN makes azides too stable beside N₂. So an azide can seem stable though the real one would release energy by giving off N₂.", "Without a U, the gap in r²SCAN+rVV10 of a compound with moments on an open d shell can be several times too narrow.", "r²SCAN+rVV10 can choose the wrong magnetic order, or give one to a crystal that really has none."], "caution": "Some of these results are doubtful; see the notes after them.", "values": {"sites": {"Co": {"Vzz_1e21_V_per_m2": -10.8, "asymmetry": 0.7, "Vzz_axis": "at 89° to its shortest bond (to O)", "isotope": "59Co", "quadrupole_coupling_size_MHz": 110, "highest_NQR_line_MHz": 22.3}, "C1": {"Vzz_1e21_V_per_m2": -1.98, "asymmetry": 0.48}, "C2": {"Vzz_1e21_V_per_m2": -1.7, "asymmetry": 0.46}, "C3": {"Vzz_1e21_V_per_m2": 3.55, "asymmetry": 0.24}, "C4": {"Vzz_1e21_V_per_m2": 3.24, "asymmetry": 0.9}, "C5": {"Vzz_1e21_V_per_m2": 2.74, "asymmetry": 0.18}, "O1": {"Vzz_1e21_V_per_m2": 26.0, "asymmetry": 0.1, "isotope": "17O", "quadrupole_coupling_size_MHz": 16.1, "highest_NQR_line_MHz": 4.83}, "O2": {"Vzz_1e21_V_per_m2": -13.1, "asymmetry": 0.67, "isotope": "17O", "quadrupole_coupling_size_MHz": 8.13, "highest_NQR_line_MHz": 2.27}, "N1": {"Vzz_1e21_V_per_m2": 6.07, "asymmetry": 0.08, "isotope": "14N", "quadrupole_coupling_size_MHz": 3.0, "highest_NQR_line_MHz": 2.31}, "N2": {"Vzz_1e21_V_per_m2": -8.31, "asymmetry": 0.92, "isotope": "14N", "quadrupole_coupling_size_MHz": 4.11, "highest_NQR_line_MHz": 4.02}, "N3": {"Vzz_1e21_V_per_m2": 6.74, "asymmetry": 0.53, "isotope": "14N", "quadrupole_coupling_size_MHz": 3.33, "highest_NQR_line_MHz": 2.94}, "N4": {"Vzz_1e21_V_per_m2": -6.3, "asymmetry": 0.7, "isotope": "14N", "quadrupole_coupling_size_MHz": 3.12, "highest_NQR_line_MHz": 2.88}, "N5": {"Vzz_1e21_V_per_m2": -6.53, "asymmetry": 0.05, "isotope": "14N", "quadrupole_coupling_size_MHz": 3.23, "highest_NQR_line_MHz": 2.46}, "N6": {"Vzz_1e21_V_per_m2": -0.8, "asymmetry": 0.52, "isotope": "14N", "quadrupole_coupling_size_MHz": 0.395, "highest_NQR_line_MHz": 0.347}, "N7": {"Vzz_1e21_V_per_m2": -2.69, "asymmetry": 0.55, "isotope": "14N", "quadrupole_coupling_size_MHz": 1.33, "highest_NQR_line_MHz": 1.18}, "H1": {"Vzz_1e21_V_per_m2": 2.93, "asymmetry": 0.04, "isotope": "2H", "quadrupole_coupling_size_MHz": 0.203, "highest_NQR_line_MHz": 0.154}, "H2": {"Vzz_1e21_V_per_m2": 2.78, "asymmetry": 0.04, "isotope": "2H", "quadrupole_coupling_size_MHz": 0.192, "highest_NQR_line_MHz": 0.146}, "H3": {"Vzz_1e21_V_per_m2": 2.94, "asymmetry": 0.06, "isotope": "2H", "quadrupole_coupling_size_MHz": 0.203, "highest_NQR_line_MHz": 0.156}, "H4": {"Vzz_1e21_V_per_m2": 2.93, "asymmetry": 0.13, "isotope": "2H", "quadrupole_coupling_size_MHz": 0.202, "highest_NQR_line_MHz": 0.158}, "H5": {"Vzz_1e21_V_per_m2": 3.69, "asymmetry": 0.12, "isotope": "2H", "quadrupole_coupling_size_MHz": 0.255, "highest_NQR_line_MHz": 0.199}}}, "structure": {"cell": {"a": 6.874, "b": 10.035, "c": 12.651, "beta": 112.61}, "sites": [["Co", "4e", 0.1892, 0.1115, 0.0409], ["C", "4e", 0.2071, 0.1061, 0.2937], ["C", "4e", 0.2064, 0.1995, 0.3752], ["C", "4e", 0.2264, 0.5272, 0.8277], ["C", "4e", 0.2279, 0.053, 0.5105], ["C", "4e", 0.2383, 0.5504, 0.9376], ["O", "4e", 0.1999, 0.0663, 0.8757], ["O", "4e", 0.4867, 0.6114, 0.3877], ["N", "4e", 0.1415, 0.5978, 0.5451], ["N", "4e", 0.1918, 0.195, 0.7195], ["N", "4e", 0.1946, 0.175, 0.1983], ["N", "4e", 0.1998, 0.1808, 0.8251], ["N", "4e", 0.2108, 0.1814, 0.4804], ["N", "4e", 0.243, 0.6841, 0.6063], ["N", "4e", 0.3378, 0.7307, 0.1652], ["H", "4e", 0.2343, 0.6086, 0.7739], ["H", "4e", 0.2339, 0.0315, 0.5955], ["H", "4e", 0.2553, 0.6514, 0.9692], ["H", "4e", 0.3867, 0.5385, 0.3843], ["H", "4e", 0.4305, 0.6559, 0.3136]], "relaxed_in": "r²SCAN+rVV10", "starting_structure": "a measured one from the Crystallography Open Database"}, "ground_state": {"method": "r²SCAN+rVV10", "program": "dft", "energy_above_hull_meV_per_atom": 370, "magnetic_order": "ferromagnetic", "kind_of_order_is_decided_in_this_method": false}, "notes_on_the_results": {"notes": ["By Löwdin's projections, Co's d orbitals hold 7.28 electrons, and dxy + dx²−y² − (dxz + dyz)/2 − dz² is −0.44, with z along the axis of Vzz. These counts move charge from anions to cations, so they compare only between sites with like neighbours, and to about 0.03 electron. A positive imbalance makes Vzz more positive, but uneven p orbitals, which aren't counted, often outweigh it.", "Where the asymmetry is near 1, Vzz's sign and axis say little.", "The remaining notes are on the crystal's structure and ground state.", "The magnetic order is undecided, since the lowest states are too close to rank with confidence.", "The gap depends on the order: in r²SCAN+rVV10 and on the same k-points, another state, with opposed spins and no net moment, has a gap that is 0.10 eV wider."]}, "run_times": {"this_property": ["r²SCAN+rVV10 single point with electric field gradients (80 atoms, 60 k-points, spin-polarised): 3.6 min on 16 vCPUs (AMD EPYC).", "r²SCAN+rVV10 single point (80 atoms, 60 k-points, spin-polarised): 4.1 min on 16 vCPUs (AMD EPYC).", "Together these used 2.0 vCPU-hours."]}}